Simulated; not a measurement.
{"material": "amorphous Ge₃₄Se₆₆", "family": "infrared chalcogenide glasses", "design": {"base": "Se", "second": "Ge", "second_percent": 34, "third": null, "third_percent": 0, "fourth": null, "fourth_percent": 0}, "nominal_atomic_percent": {"Ge": 34.0, "Se": 66.0}, "method": "One cell of this glass, which learned potentials quenched from the melt and DFT then relaxed. One cell's values scatter about the glass's. The melts were cooled under a load, which was chosen to bring six trial glasses near their measured densities. So fast a quench leaves more disorder than a real glass has, and the composition may really crystallise or unmix. VASP then calculated the cells in r²SCAN+rVV10 at one k-point, without spin. A cell counts as relaxed if no force is over 0.15 eV/Å. A learned potential proposes how the ions follow a strain or a field, and directions in which it slides are pinned. That can leave one cell's modulus a fifth too high. The moduli are Voigt's averages, an upper bound. Neighbours are counted within 0.4 Å of the sum of their covalent radii but not across four-membered rings, and their means are over the atoms. The mean bond length averages each kind of bond's median. The formation energy is from the elements' crystals and molecules, whose runs had their own cutoff and k-meshes, with no correction. The electrons' responses are plain r²SCAN's. The spectrum is of independent electrons on a finer mesh, with the empty bands raised by HSE06's shift. Tauc's line is fitted where α is 100,000 to 400,000 per cm. The index is at 1550 nm, from that spectrum alone. The index leaves out the defects' absorption, below the Tauc gap or under 0.25 eV in r²SCAN. A nearly gapless cell's index can be a fifth from the others'.", "check_against_measurements": {"summary": "Against measurements on chalcogenide films and glasses, this method's mean error, and its root-mean-square error in a change, were: density 3% low and 4% (32 cases, and 1 with no value); Young's modulus 14% low and 20% (32 cases); index 7% high and 11% (18 cases); dielectric constant κ 4% high and 24% (8 cases, and 2 with no value); Tauc gap 22% low and 29% (27 cases). Over amorphous materials of all sorts, they were 1% high and 2% for 50 bond lengths, and 1% high and 13% for 53 coordination numbers. Between like materials the Tauc gap did no better than predicting no change. There were too few cases to judge dielectric constant κ. No formation energy or thermal conductivity was compared.", "properties": {"density": {"bar": "met", "least_change_taken_as_resolved": "10%"}, "Young's modulus": {"bar": "missed, with an error in a change of 20%, against a bar of 13% and 44% for predicting no change", "least_change_taken_as_resolved": "22%"}, "refractive index": {"bar": "missed, with an error in a change of 11%, against a bar of 3.5% and 22% for predicting no change", "least_change_taken_as_resolved": "13%"}, "mean bond length": {"bar": "missed, with an error in a change of 2.7% among films, against a bar of 2% and 22% for predicting no change", "least_change_taken_as_resolved": "4%"}, "mean coordination number": {"bar": "missed, with an error in a change of 13% (15% among films), against a bar of 10% and 69% for predicting no change", "least_change_taken_as_resolved": "17%"}}, "failed": {"Tauc gap, between like materials": "an error in a change of 29%, against a bar of 9% and 24% for predicting no change"}}, "atoms_in_the_cell": {"Ge": 34, "Se": 66}, "density_g_per_cm3": 4.261, "youngs_modulus_gpa": 20.412, "mean_coordination": 2.66, "mean_bond_length_angstrom": 2.385, "formation_energy_ev_per_atom": -0.195, "static_dielectric_constant": 8.846, "refractive_index": 2.53, "tauc_gap_ev": 1.507, "bulk_modulus_gpa": 14.455, "shear_modulus_gpa": 8.07, "electronic_dielectric_constant": 6.231, "hse06_gap_between_levels_at_gamma_ev": 1.537, "failures": [], "structure_from_the_learned_potential": {"cubic_cell_side_angstrom": 14.439, "positions_angstrom": {"Ge": [[7.67, 7.226, 5.315], [9.204, 3.938, 5.425], [13.756, 11.103, 5.58], [4.041, 7.754, 10.164], [2.384, 4.885, 8.442], [9.494, 10.029, 3.647], [9.253, 3.649, 12.524], [13.318, 4.744, 1.888], [8.443, 12.095, 11.297], [2.68, 12.24, 13.834], [5.639, 4.418, 5.73], [1.641, 13.157, 7.547], [12.276, 7.78, 10.362], [5.875, 3.848, 14.402], [14.039, 13.88, 14.153], [10.992, 1.469, 7.304], [3.387, 4.784, 12.089], [6.678, 14.216, 12.818], [11.36, 4.153, 10.467], [11.638, 12.841, 4.322], [1.216, 7.025, 3.344], [10.071, 9.149, 7.105], [4.794, 13.898, 1.685], [4.247, 14.081, 5.374], [9.891, 0.707, 10.284], [0.526, 13.761, 10.731], [6.51, 9.457, 9.556], [3.302, 5.921, 1.247], [12.177, 7.556, 14.17], [2.151, 2.322, 6.651], [14.394, 10.099, 12.791], [12.618, 1.639, 2.258], [2.801, 1.468, 13.065], [6.91, 1.544, 3.861]], "Se": [[8.383, 12.552, 13.596], [2.105, 7.97, 1.369], [11.602, 3.868, 12.787], [8.853, 11.2, 7.297], [0.27, 1.427, 13.163], [6.59, 13.265, 10.514], [13.842, 5.845, 14.247], [2.33, 4.265, 14.17], [9.21, 1.914, 4.164], [8.819, 5.711, 3.901], [5.328, 6.743, 5.576], [11.961, 14.328, 0.738], [2.609, 7.194, 8.303], [4.0, 13.108, 7.512], [6.669, 10.432, 7.396], [13.096, 11.286, 3.286], [12.764, 5.68, 9.319], [11.999, 1.905, 9.732], [0.76, 11.784, 9.183], [7.016, 0.317, 1.844], [11.09, 8.902, 4.963], [6.387, 0.449, 5.864], [1.075, 12.674, 1.109], [11.898, 9.433, 8.652], [9.051, 4.633, 10.356], [4.236, 12.548, 3.575], [11.179, 3.905, 6.618], [2.299, 10.07, 13.019], [0.964, 0.962, 8.161], [5.503, 3.903, 11.853], [13.379, 6.416, 3.587], [13.184, 9.64, 0.299], [2.632, 1.287, 4.626], [4.931, 12.097, 0.122], [2.599, 5.075, 3.396], [4.213, 3.382, 7.602], [9.903, 9.749, 1.329], [9.411, 12.444, 3.625], [8.359, 9.742, 10.976], [6.245, 7.082, 9.706], [0.255, 2.829, 2.302], [5.523, 6.218, 0.723], [8.766, 7.23, 7.456], [9.039, 1.249, 12.466], [10.279, 7.42, 1.177], [8.695, 1.254, 8.382], [10.81, 7.689, 12.191], [3.143, 7.118, 12.218], [1.092, 12.61, 5.34], [7.482, 3.917, 7.08], [13.489, 12.334, 12.285], [10.526, 12.872, 10.375], [8.279, 4.527, 14.412], [2.862, 13.582, 11.89], [1.78, 8.75, 4.907], [5.529, 3.462, 3.573], [7.298, 9.227, 4.099], [12.489, 0.638, 4.416], [3.341, 1.183, 1.09], [1.795, 3.876, 10.492], [11.967, 12.285, 6.641], [4.304, 10.102, 10.161], [14.439, 8.552, 10.994], [0.856, 4.323, 6.698], [11.234, 3.597, 1.959], [14.403, 8.941, 6.397]]}}, "structure_relaxed_by_dft": {"cubic_cell_side_angstrom": 14.413, "positions_angstrom": {"Ge": [[7.639, 7.234, 5.332], [9.173, 3.964, 5.378], [13.721, 11.089, 5.585], [4.008, 7.76, 10.155], [2.334, 4.895, 8.469], [9.504, 9.984, 3.624], [9.242, 3.611, 12.529], [13.336, 4.765, 1.877], [8.462, 12.024, 11.181], [2.678, 12.212, 13.798], [5.605, 4.428, 5.751], [1.626, 13.132, 7.555], [12.244, 7.802, 10.347], [5.82, 3.769, 14.289], [14.016, 13.847, 14.116], [10.884, 1.47, 7.267], [3.394, 4.778, 12.051], [6.685, 14.12, 12.736], [11.324, 4.177, 10.45], [11.6, 12.831, 4.303], [1.223, 7.072, 3.327], [10.059, 9.184, 7.09], [4.773, 13.841, 1.715], [4.246, 14.035, 5.386], [9.905, 0.707, 10.273], [0.48, 13.681, 10.693], [6.484, 9.425, 9.448], [3.348, 5.903, 1.279], [12.211, 7.517, 14.162], [2.163, 2.3, 6.688], [14.366, 10.075, 12.807], [12.593, 1.668, 2.239], [2.851, 1.462, 13.131], [6.882, 1.545, 3.862]], "Se": [[8.383, 12.439, 13.492], [2.167, 7.968, 1.351], [11.591, 3.887, 12.775], [8.815, 11.222, 7.262], [0.318, 1.444, 13.204], [6.583, 13.189, 10.42], [13.912, 5.82, 14.21], [2.406, 4.222, 14.175], [9.184, 1.914, 4.16], [8.792, 5.751, 3.876], [5.293, 6.758, 5.568], [11.943, 14.303, 0.741], [2.516, 7.205, 8.328], [3.988, 13.055, 7.519], [6.629, 10.444, 7.316], [13.089, 11.288, 3.277], [12.687, 5.718, 9.26], [11.991, 1.923, 9.678], [0.75, 11.709, 9.173], [6.986, 0.328, 1.83], [11.091, 8.868, 4.955], [6.389, 0.436, 5.873], [1.05, 12.593, 1.088], [11.895, 9.456, 8.633], [9.003, 4.624, 10.368], [4.259, 12.475, 3.603], [11.144, 3.906, 6.58], [2.302, 10.062, 12.952], [0.997, 0.957, 8.247], [5.517, 3.961, 11.694], [13.353, 6.461, 3.561], [13.24, 9.571, 0.384], [2.634, 1.271, 4.64], [4.925, 12.053, 0.133], [2.566, 5.088, 3.415], [4.199, 3.402, 7.658], [9.84, 9.66, 1.292], [9.381, 12.405, 3.596], [8.378, 9.666, 10.825], [6.173, 7.045, 9.584], [0.267, 2.839, 2.344], [5.581, 6.12, 0.772], [8.752, 7.265, 7.478], [9.06, 1.205, 12.466], [10.249, 7.35, 1.118], [8.627, 1.298, 8.446], [10.817, 7.743, 12.211], [3.154, 7.105, 12.228], [1.049, 12.64, 5.331], [7.49, 3.978, 7.059], [13.408, 12.275, 12.275], [10.546, 12.847, 10.27], [8.245, 4.423, 0.018], [2.846, 13.568, 11.861], [1.77, 8.828, 4.844], [5.501, 3.466, 3.591], [7.293, 9.212, 4.071], [12.424, 0.668, 4.398], [3.252, 1.113, 1.226], [1.763, 3.854, 10.513], [11.93, 12.283, 6.636], [4.303, 10.102, 10.143], [0.001, 8.571, 10.977], [0.824, 4.277, 6.727], [11.234, 3.644, 1.919], [14.408, 8.944, 6.402]]}}, "run_times": ["melt and quench on a learned NEP in LAMMPS, and an anneal on PET-MAD-S 1.6, 6 runs (100 atoms): 738 to 1,426 s each on 4 vCPUs (AMD EPYC, Intel Xeon).", "r²SCAN+rVV10 relaxation in VASP, 6 runs (100 atoms): 530 to 1,140 s each on 16 vCPUs (AMD EPYC, Intel Xeon).", "r²SCAN response to a field in VASP, 4 runs (100 atoms): 1,056 to 2,379 s each on 16 vCPUs (AMD EPYC, Intel Xeon).", "r²SCAN+rVV10 force constants in VASP, 4 runs (100 atoms): 523 to 826 s each on 16 vCPUs (AMD EPYC, Intel Xeon).", "r²SCAN+rVV10 elastic constants in VASP, 6 runs (100 atoms): 701 to 1,285 s each on 16 vCPUs (AMD EPYC, Intel Xeon).", "HSE06 levels in VASP, 4 runs (100 atoms): 161 to 262 s each on 16 vCPUs (AMD EPYC, Intel Xeon).", "r²SCAN optical spectrum in VASP, 4 runs (100 atoms): 353 to 557 s each on 16 vCPUs (AMD EPYC, Intel Xeon)."]}